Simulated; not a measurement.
{"formula": "Rb2LiYbF6", "space_group": "Fm-3m", "property": "refractive index and optical absorption", "method": {"name": "r²SCAN by independent particles, moved to HSE06's gap, without excitons, local fields, phonons or spin–orbit coupling", "program": "dft", "known_error": "We have no test on compounds of ytterbium, and in our tests on 54 other crystals with direct gaps over 1.2 eV, it missed the refractive index measured below the gap by 3% on average."}, "notes": ["Spin–orbit coupling, which is left out, splits a partly filled f shell, and may change the gap and this spectrum markedly.", "The onsets share the error of HSE06's gap. We have no test on such magnets, and in our tests on 44 magnetic insulators of 3d metals HSE06 missed the measured gap by 0.7 eV on average.", "The remaining notes are on the crystal's structure and ground state.", "r²SCAN binds trivalent Yb too weakly, by about 0.6 eV for each Yb atom beyond its usual error, and divalent YbCl₂ by 0.4, in our tests against measurement. It also puts Yb's filled 4f levels too high, which narrows the gap of a compound of divalent Yb or closes it.", "Beside the open 4f shell of trivalent Ce, Eu or Yb, the gap in r²SCAN usually opens at the 4f levels, and was 4 to 8 times too narrow in our tests on five oxides.", "With spin–orbit coupling a gap in r²SCAN is usually too narrow, so it needn't be nearer the real one than the gap without.", "r²SCAN can choose the wrong magnetic order, or give one to a crystal that really has none."], "caution": "Some of these results are doubtful; see the notes after them.", "values": {"refractive_index_at_long_wavelengths": 1.41, "electronic_permittivity": 1.99, "refractive_index_at_589_nm": 1.41, "abbe_number": 170, "onset_of_direct_absorption_at_1_per_μm_eV": 6.69, "onset_above_band_gap_eV": 0.04, "onset_of_direct_absorption_at_10_per_μm_eV": 13.18, "direct_absorption_at_589_nm_per_μm": 0, "efficiency_of_an_ideal_solar_cell_0.5_μm_thick_by_direct_absorption_percent": 0.0}, "structure": {"cell": {"a": 8.477}, "sites": [["Rb", "8c", 0.25, 0.25, 0.25], ["Li", "4a", 0, 0, 0], ["Yb", "4b", 0.5, 0.5, 0.5], ["F", "24e", 0.2479, 0, 0]], "relaxed_in": "r²SCAN", "starting_structure": "a guess, made by putting other elements into another crystal's structure, and relaxing or resizing it with learned potentials"}, "ground_state": {"method": "r²SCAN", "program": "dft", "energy_above_hull_meV_per_atom": 2, "magnetic_order": "ferromagnetic", "kind_of_order_is_decided_in_this_method": false}, "notes_on_the_results": {"notes": ["The shift to HSE06's gap, of 5.48 eV, is probably set by d or f levels. It would then be false for the other transitions, and this spectrum far from the real one.", "Every transition is moved up by 5.48 eV, which makes the least direct gap 6.68 eV, as in HSE06. The band gap in HSE06 is 6.65 eV, and without phonons nothing is absorbed between the two.", "The transition across r²SCAN's least direct gap, at L, is forbidden or nearly so: its Kane energy 2|p|²/m is under 0.01 eV. No transition at that point up to 3.0 eV higher has a mean Kane energy of 1 eV.", "Some polarisation reaches 1 per μm at 6.68 eV, and each has done so by 8.66 eV. But they don't all reach it at once until 9.03 eV.", "Up to 14 eV, the mean ε₂, smoothed by 0.1 eV, has peaks of 0.16 at 10.5 eV and 0.46 at 13.3 eV.", "The shift exceeds the gap that it corrects, so the strength of the absorption near the edge is uncertain. Where that absorption is strong, the index is uncertain too, even at long wavelengths. In a magnet one shift for all transitions is crude, and those within an ion's own shell, which colour many such crystals, are missing. r²SCAN misplaces the f levels of Yb, so the transitions from or to them are unreliable.", "The remaining notes are on the crystal's structure and ground state.", "The magnetic order is undecided, since the lowest states are too close to rank with confidence.", "A distortion to a lower symmetry strains the crystal by up to 0.4%, which is averaged out in the structure that is given."]}, "run_times": {"this_property": ["HSE06 single point (10 atoms, 4×4×4 k-mesh, spin-polarised): 59 s on 16 vCPUs (Intel Xeon).", "r²SCAN single point with independent-particle optics, 2 runs (10 atoms, 7×7×7 k-mesh, spin-polarised): 1.7 min (1 k-point for the optics, 19 empty bands) and 10 min (38 empty bands, k·p interpolation between the k-points) on 4 vCPUs (Intel Xeon).", "Together these used 64 vCPU-minutes."]}}